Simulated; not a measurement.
{"formula": "NaCaLaH6", "space_group": "P3", "property": "band gap", "method": {"name": "HSE06, without phonons or spin–orbit coupling, but for the values that name the coupling", "program": "dft", "known_error": "In our tests on crystals other than halides to which it gave 4 to 6 eV, HSE06 missed 14 measured band gaps by 0.4 eV on average, nearly always too narrow, and 28 edges of absorption by as much, either way."}, "notes": ["HSE06's band edges were sought on its k-mesh, at points where the ground state's bands lie at or near their edges, and where its own levels pointed to a narrower gap. So a place that symmetry doesn't fix is usually taken from those bands, and is only rough.", "Coordinates of k are in the reciprocal axes of the conventional cell."], "values": {"band_gap_eV": 4.12, "gap_type": "indirect", "valence_top_at": "M", "conduction_bottom_at": "near k = (0.33, 0.32, 0.31)", "least_direct_gap_eV": 4.49, "least_direct_gap_at": "M", "band_gap_with_spin_orbit_eV": 4.06}, "structure": {"cell": {"a": 5.929, "c": 3.747}, "sites": [["Na", "1a", 0, 0, 0], ["Ca", "1b", "1/3", "2/3", 0.0534], ["La", "1c", "2/3", "1/3", 0.5481], ["H", "3d", 0.0907, 0.72, 0.5529], ["H", "3d", 0.4182, 0.0863, 0.0482]], "relaxed_in": "r²SCAN", "starting_structure": "a calculated one, made by putting other elements into a structure from the Materials Project or the Crystallography Open Database and relaxing it with the learned potential PET-OMat"}, "ground_state": {"method": "r²SCAN", "program": "dft", "energy_above_hull_meV_per_atom": 14, "band_gap_eV": 3.55, "magnetic_order": "none"}, "notes_on_the_results": {"notes": ["The gap with spin–orbit coupling is HSE06's, less the 0.06 eV that the coupling takes from the gap in r²SCAN on this structure."]}, "run_times": {"this_property": ["HSE06 single point with band energies (9 atoms, 48 k-points, bands at 4 k-points): 13 s on 16 vCPUs (Intel Xeon).", "r²SCAN+SOC single point with band energies (9 atoms, 96 k-points, with a search for the band edges over many further k-points): 5 s on 16 vCPUs (AMD EPYC).", "Together these used 4.8 vCPU-minutes.", "Of these, the runs added for a study of the band edges with spin–orbit coupling (methods run: r²SCAN+SOC) used 80 vCPU-seconds.", "A calculation may also rest on runs that weren't added for it."]}}